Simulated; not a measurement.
{"formula": "Ba2Ti2Fe2As4O", "space_group": "I4/mmm", "property": "a calculation that gave no result", "of": {"calculation": "a slab", "settings": {"faces": 3, "most_electrons": 2100, "hybrid_electrons": 1200, "states": true, "thickness": 12, "hybrid": false}, "face": "(1 0 3)", "cut": "2 of 2"}, "method": {"name": "a slab, for the crystal as relaxed in r²SCAN", "program": "dft"}, "notes": ["Those differ slightly, which adds to the error of any difference between the runs, and can by itself fail a check.", "The remaining notes are on the crystal's structure and ground state.", "In square sheets of Fe in tetrahedra, r²SCAN gives moments that are too large, and often a gap. Real crystals with such sheets are mostly metals, with smaller moments or, as in FeSe and LiFeAs, no magnetic order.", "r²SCAN can give a metal moments that are too large, or that the real one lacks, and can choose the wrong order."], "caution": "The crystal's structure or ground state is in some doubt; see the notes after the results.", "structure": {"cell": {"a": 4.043, "c": 27.907}, "sites": [["Ba", "4e", 0, 0, 0.132], ["Ti", "4c", 0, 0.5, 0], ["Fe", "4d", 0, 0.5, 0.25], ["As", "4e", 0, 0, 0.2991], ["As", "4e", 0, 0, 0.4362], ["O", "2a", 0, 0, 0]], "relaxed_in": "r²SCAN", "starting_structure": "a measured one from the Crystallography Open Database"}, "ground_state": {"method": "r²SCAN", "program": "dft", "energy_above_hull_meV_per_atom": 1, "magnetic_order": "ferrimagnetic"}, "notes_on_the_results": {"notes": ["The slab of (1 0 3) gave no values. A run needed more time or memory than it was given.", "The remaining notes are on the crystal's structure and ground state.", "In its magnetic order, a distortion strains the crystal by up to 0.7%, which is averaged out in the structure that is given."]}, "run_times": {"this_calculation": ["The learned potential PET-OMat, first guess at the structure, which DFT may not use (22 atoms): 10 s on 4 vCPUs (AMD EPYC).", "The learned potential PET-OMat, screening and relaxations of candidate slabs, 3 runs (at most 96 atoms): from 64 s (1 face) to 2.8 min (10 faces) on 16 vCPUs, summing to 5.0 min.", "r²SCAN relaxation in a fixed cell, 3 runs (spin-polarised, cell with vacuum): from 8.3 min (22 atoms, 49 k-points, 4 steps) to 15 h (66 atoms, 15 k-points, 7 steps) on 16 vCPUs (AMD EPYC), summing to 21 h.", "r²SCAN single point (22 atoms, 100 k-points, spin-polarised, cell with vacuum): 6.1 min on 16 vCPUs (AMD EPYC).", "r²SCAN single point, 3 runs (22 atoms, spin-polarised): from 2.6 min (500 k-points) to 4.0 min (504 k-points) on 16 vCPUs (AMD EPYC), summing to 10 min.", "r²SCAN single point, 2 runs (66 atoms, 28 k-points, spin-polarised, cell with vacuum): 7.5 to 9.5 min each on 32 vCPUs (AMD EPYC).", "r²SCAN relaxation in a fixed cell, unfinished, 2 runs (66 atoms, 15 k-points, spin-polarised, cell with vacuum): 6.9 to 7.2 h each on 16 vCPUs (AMD EPYC).", "r²SCAN relaxation in a fixed cell, with its SCF unconverged (66 atoms, 15 k-points, spin-polarised, cell with vacuum): 2.9 h on 16 vCPUs (AMD EPYC).", "r²SCAN relaxation in a fixed cell, out of memory (66 atoms, 15 k-points, spin-polarised, cell with vacuum): 3 s on 32 vCPUs (AMD EPYC).", "Together these used 617 vCPU-hours."]}}